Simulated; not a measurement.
{"series": "Impurities in place of the oxide's cation at interface 1, in a stack of monoclinic HfO₂(010) between TiN(001) electrodes with 3.7 more O per nm², by the element", "what_changes": "the element", "about": "These values are gathered from the members' own records, and the series may have further members that aren't given here. A pair of members is compared in the methods that have both. The methods disagree on it if two put it in opposite orders, each by more than any stated margin, and it's otherwise too close to tell if one is within that margin. Signs are counted likewise. A percentage is null where the mean size is within the margin. Agreement between methods doesn't show that they're right.", "quantities": [{"quantity": "the formation energy at the electrode's Fermi level, with atoms from their elements, in eV", "methods_and_checks": ["Plane-wave PAW DFT, with waves that fade out about a cutoff of 510 eV and end at 561, a shifted 2×2×1 k-mesh and 0.2 eV of Gaussian smearing, extrapolated to none. The meta-GGA r²SCAN relaxed all the atoms, and so did the screened hybrid HSE06 for a defect that was put over 3.5 Å into the oxide. The other values, with the meta-GGA LAK's and the GGA PBEsol's, are single points on r²SCAN's structures. Each functional's last run had a search for lower electronic states, and a free spin unless a note says otherwise. A hybrid gives the oxide the widest gap of these, and is the least suited to the metal. Against 10 measured barriers for electrons, in stacks with stoichiometric interfaces, HSE06 was 1.34 eV off on average (42% of their size), mostly too low. That failed our check, as it did no better between like cases than predicting no change. Against 8 measured barriers for electrons, in stacks with oxidised interfaces, HSE06 was 0.80 eV off on average (25% of their size), mostly too low. That failed our check, as it did no better between like cases than predicting no change. A defect's shift of the barrier had the measured sign in 9 of 9 cases in HSE06, as a median over sites, though 7 of those medians were under 0.1 eV. No formation energy or size of a shift was checked. The cell is neutral, so any charge on the defect comes from the electrodes, whose Fermi level sets it. Every value is for this cell's 9.4 × 10¹³ defects per cm², with no correction to a lone defect. Inside the oxide that density favours smaller charges, lowers a positive defect's levels and raises a negative one's. No value has vibrations or temperature. The site lies 2.9 Å from the electrode's outer plane at interface 1, where Hf131 had six O."], "members": [{"member": "Al", "note": "The barrier's shift is this form's, and not the defect's in general. In r²SCAN another form is 0.03 eV higher, and at this cell's density shifts it by +0.16 eV instead of +0.00.", "HSE06": 1.49, "LAK": 1.47, "r²SCAN": 1.59, "PBEsol": 1.7}, {"member": "La", "HSE06": 0.26, "LAK": 0.48, "r²SCAN": 0.36, "PBEsol": 0.25}, {"member": "Mg", "HSE06": 1.78, "LAK": 1.77, "r²SCAN": 1.98, "PBEsol": 2.18}, {"member": "Nb", "HSE06": 2.87, "LAK": 2.61, "r²SCAN": 2.71, "PBEsol": 2.39}, {"member": "Si", "note": "In r²SCAN the bonding also changed over 5 Å from the defect (Hf129–O292), which is particular to this model, and the bands' shifts include that dipole.", "HSE06": 2.76, "LAK": 2.82, "r²SCAN": 2.81, "PBEsol": 2.52}, {"member": "Ti", "HSE06": 1.25, "LAK": 1.16, "r²SCAN": 1.29, "PBEsol": 1.2}, {"member": "Y", "HSE06": -0.48, "LAK": -0.28, "r²SCAN": -0.36, "PBEsol": -0.32}], "agreement": {"margin": 0.05, "all methods": {"on_each_member's_sign": {"agree": 7, "disagree": 0}, "on_each_pair's_order": {"agree": 20, "disagree": 1}}, "LAK against HSE06": {"on_each_member's_sign": {"agree": 7, "disagree": 0}, "on_each_pair's_order": {"agree": 20, "disagree": 1}, "mean_difference": 0.0143, "mean_absolute_difference_as_percent_of_the_mean_size": 7.9, "mean_absolute_difference_in_changes_between_members_as_percent_of_their_mean_size": 13.5}, "r²SCAN against HSE06": {"on_each_member's_sign": {"agree": 7, "disagree": 0}, "on_each_pair's_order": {"agree": 20, "disagree": 1}, "mean_difference": 0.0643, "mean_absolute_difference_as_percent_of_the_mean_size": 7.1, "mean_absolute_difference_in_changes_between_members_as_percent_of_their_mean_size": 8.3}, "PBEsol against HSE06": {"on_each_member's_sign": {"agree": 7, "disagree": 0}, "on_each_pair's_order": {"agree": 20, "disagree": 1}, "mean_difference": -0.00143, "mean_absolute_difference_as_percent_of_the_mean_size": 14.2, "mean_absolute_difference_in_changes_between_members_as_percent_of_their_mean_size": 24.1}}}, {"quantity": "the shift of the electron barrier at the nearer interface, in eV", "methods_and_checks": ["Plane-wave PAW DFT, with waves that fade out about a cutoff of 510 eV and end at 561, a shifted 2×2×1 k-mesh and 0.2 eV of Gaussian smearing, extrapolated to none. The meta-GGA r²SCAN relaxed all the atoms, and so did the screened hybrid HSE06 for a defect that was put over 3.5 Å into the oxide. The other values, with the meta-GGA LAK's and the GGA PBEsol's, are single points on r²SCAN's structures. Each functional's last run had a search for lower electronic states, and a free spin unless a note says otherwise. A hybrid gives the oxide the widest gap of these, and is the least suited to the metal. Against 10 measured barriers for electrons, in stacks with stoichiometric interfaces, HSE06 was 1.34 eV off on average (42% of their size), mostly too low. That failed our check, as it did no better between like cases than predicting no change. Against 8 measured barriers for electrons, in stacks with oxidised interfaces, HSE06 was 0.80 eV off on average (25% of their size), mostly too low. That failed our check, as it did no better between like cases than predicting no change. A defect's shift of the barrier had the measured sign in 9 of 9 cases in HSE06, as a median over sites, though 7 of those medians were under 0.1 eV. No formation energy or size of a shift was checked. The cell is neutral, so any charge on the defect comes from the electrodes, whose Fermi level sets it. Every value is for this cell's 9.4 × 10¹³ defects per cm², with no correction to a lone defect. Inside the oxide that density favours smaller charges, lowers a positive defect's levels and raises a negative one's. No value has vibrations or temperature. The site lies 2.9 Å from the electrode's outer plane at interface 1, where Hf131 had six O."], "members": [{"member": "Al", "note": "The barrier's shift is this form's, and not the defect's in general. In r²SCAN another form is 0.03 eV higher, and at this cell's density shifts it by +0.16 eV instead of +0.00.", "HSE06": 0.02, "LAK": 0.0, "r²SCAN": 0.0, "PBEsol": -0.01}, {"member": "La", "HSE06": 0.32, "LAK": 0.27, "r²SCAN": 0.26, "PBEsol": 0.23}, {"member": "Mg", "HSE06": 0.27, "LAK": 0.22, "r²SCAN": 0.21, "PBEsol": 0.18}, {"member": "Nb", "HSE06": -0.01, "LAK": 0.0, "r²SCAN": -0.01, "PBEsol": 0.01}, {"member": "Si", "note": "In r²SCAN the bonding also changed over 5 Å from the defect (Hf129–O292), which is particular to this model, and the bands' shifts include that dipole.", "HSE06": -0.08, "LAK": -0.1, "r²SCAN": -0.1, "PBEsol": -0.1}, {"member": "Ti", "HSE06": 0.02, "LAK": 0.02, "r²SCAN": 0.02, "PBEsol": 0.02}, {"member": "Y", "HSE06": 0.26, "LAK": 0.23, "r²SCAN": 0.22, "PBEsol": 0.19}], "agreement": {"margin": 0.02, "all methods": {"on_each_member's_sign": {"agree": 4, "disagree": 0, "too_close_to_tell": 3}, "on_each_pair's_order": {"agree": 17, "disagree": 0, "too_close_to_tell": 4}}, "LAK against HSE06": {"on_each_member's_sign": {"agree": 4, "disagree": 0, "too_close_to_tell": 3}, "on_each_pair's_order": {"agree": 17, "disagree": 0, "too_close_to_tell": 4}, "mean_difference": -0.0229, "mean_absolute_difference_as_percent_of_the_mean_size": 18.4, "mean_absolute_difference_in_changes_between_members_as_percent_of_their_mean_size": 14.5}, "r²SCAN against HSE06": {"on_each_member's_sign": {"agree": 4, "disagree": 0, "too_close_to_tell": 3}, "on_each_pair's_order": {"agree": 18, "disagree": 0, "too_close_to_tell": 3}, "mean_difference": -0.0286, "mean_absolute_difference_as_percent_of_the_mean_size": 20.4, "mean_absolute_difference_in_changes_between_members_as_percent_of_their_mean_size": 16.0}, "PBEsol against HSE06": {"on_each_member's_sign": {"agree": 4, "disagree": 0, "too_close_to_tell": 3}, "on_each_pair's_order": {"agree": 17, "disagree": 0, "too_close_to_tell": 4}, "mean_difference": -0.04, "mean_absolute_difference_as_percent_of_the_mean_size": 32.7, "mean_absolute_difference_in_changes_between_members_as_percent_of_their_mean_size": 28.0}}}]}